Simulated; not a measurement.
{"formula": "Zr2Pt2Zn3", "space_group": "C2/m", "property": "Bader charges", "method": {"name": "r²SCAN, with Bader's analysis of the density", "program": "our DFT code", "known_error": "In our tests on over 100 crystals, our DFT code's and VASP's mean charges of an element differed by 0.01 e in the median, and by about 0.3 e at most, in perchlorates, where our DFT code's match a calculation with all the electrons."}, "notes": ["Sites are numbered by element in the order of the structure's list, and are given only where an element's atoms differ by 0.05 e or more.", "A Bader charge is not an oxidation state: in a salt it's usually smaller, and in an alloy it also counts how the atoms share the space.", "Our own script averages the atoms' charges, and gives any maximum of the density on a bond between two like atoms of a non-metal or metalloid to those atoms.", "Electrons between the atoms, as in an electride, count as an atom's unless the density has a maximum there.", "The values leave out spin–orbit coupling."], "structure": {"cell": {"a": 9.339, "b": 4.279, "c": 6.308, "beta": 110.23}, "sites": [["Zr", "4i", 0.3507, 0, 0.2336], ["Pt", "4i", 0.3498, 0, 0.7988], ["Zn", "2a", 0, 0, 0], ["Zn", "4i", 0.1102, 0, 0.4348]], "relaxed_in": "r²SCAN", "starting_structure": "a calculated one from the Alexandria database"}, "values": {"mean_charges_e": {"Zr": 1.7, "Pt": -1.7, "Zn": 0.0}, "charges_of_unlike_sites_e": {"Zn1": 0.24, "Zn2": -0.12}, "mean_basin_volumes_Å3": {"Zr": 14.2, "Pt": 23.6, "Zn": 14.2}}, "ground_state": {"method": "r²SCAN", "program": "our DFT code", "energy_above_hull_meV_per_atom": 16, "magnetic_order": "none"}, "run_times": {"this_property": ["Our DFT code, r²SCAN single point with Bader charges (7 atoms, 864 k-points): 15 s on 16 vCPUs (AMD EPYC)."]}}